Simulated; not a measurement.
{"material": "amorphous Si₉₅B₅ oxynitride with 80% N", "family": "silicate glasses and oxynitrides", "design": {"base": "Si", "second": "B", "second_percent": 5, "third": null, "third_percent": 0, "fourth": null, "fourth_percent": 0, "nitrogen": 80}, "nominal_atomic_percent": {"B": 2.07, "N": 46.81, "O": 11.7, "Si": 39.41}, "method": "The learned potential PET-MAD-S 1.6 cooled 6 melts of about 100 atoms (starting temperature 3800 to 4200 K) at 100 to 120 K/ps, with its pressure corrected to DFT's, to 45% of their starting temperature, and then to 300 K in a few ps. r²SCAN+rVV10 then relaxed each glass's atoms and volume at 0 K. Springs kept the hot anions from pairing. So fast a quench leaves more disorder than a real glass has, and the composition may really crystallise or unmix. VASP then calculated the cells in r²SCAN+rVV10 at one k-point, without spin. A cell counts as relaxed if no force is over 0.15 eV/Å. A learned potential proposes how the ions follow a strain or a field, and directions in which it slides are pinned. That can leave one cell's modulus a fifth too high. The moduli are Voigt's averages, an upper bound. Neighbours are counted within 1.32 times the cation's usual distance to its three nearest anions, and their means are over the cations. The mean bond length averages each kind of bond's median. The formation energy is from the elements' crystals and molecules, whose runs had their own cutoff and k-meshes, with no correction. The electrons' responses are plain r²SCAN's. The spectrum is of independent electrons on a finer mesh, with the empty bands raised by HSE06's shift. Tauc's line is fitted where α is 30,000 to 200,000 per cm, and no gap is given where it ends well below the cells' lowest transitions. The index is at 633 nm, from ε∞ in a finite field, with that spectrum's dispersion.", "check_against_measurements": {"summary": "Against measurements on dense films and bulk glasses of oxides and oxynitrides, this method's mean error, and its root-mean-square error in a change, were: density 1% low and 5% (45 cases); Young's modulus 18% low and 21% (29 cases); index 1% high and 3% (34 cases); dielectric constant κ 3% low and 37% (76 cases); Tauc gap 13% low and 23% (31 cases, and 1 with no value). Over amorphous materials of all sorts, they were 1% high and 2% for 50 bond lengths, and 1% high and 13% for 53 coordination numbers. No formation energy or thermal conductivity was compared.", "properties": {"density": {"bar": "met", "least_change_taken_as_resolved": "12%"}, "Young's modulus": {"bar": "missed, with an error in a change of 21% (23% among films), against a bar of 11% and 64% for predicting no change", "least_change_taken_as_resolved": "26%"}, "refractive index": {"bar": "missed, with an error in a change of 4.1% among films, against a bar of 3.5% and 19% for predicting no change", "least_change_taken_as_resolved": "7%"}, "dielectric constant κ": {"bar": "missed, with an error in a change of 37% (45% among films), against a bar of 15% and 90% for predicting no change", "least_change_taken_as_resolved": "57%"}, "Tauc gap": {"bar": "missed, with an error in a change of 23%, against a bar of 9% and 39% for predicting no change", "least_change_taken_as_resolved": "26%"}, "mean bond length": {"bar": "missed, with an error in a change of 2.7% among films, against a bar of 2% and 22% for predicting no change", "least_change_taken_as_resolved": "4%"}, "mean coordination number": {"bar": "missed, with an error in a change of 13% (15% among films), against a bar of 10% and 69% for predicting no change", "least_change_taken_as_resolved": "17%"}}}, "caution": "Some of these results are doubtful; see the notes after them.", "density_g_per_cm3": {"mean": 2.941, "standard_error": 0.011, "cells": 6}, "youngs_modulus_gpa": {"mean": 223.947, "standard_error": 2.969, "cells": 6}, "refractive_index": {"mean": 1.951, "standard_error": 0.007, "cells": 4}, "static_dielectric_constant": {"mean": 7.938, "standard_error": 0.207, "cells": 4}, "tauc_gap_ev": {"mean": 4.571, "standard_error": 0.047, "cells": 4}, "mean_coordination": {"mean": 3.968, "standard_error": 0.019, "cells": 6}, "mean_bond_length_angstrom": {"mean": 1.714, "standard_error": 0.002, "cells": 6}, "formation_energy_ev_per_atom": {"mean": -1.365, "standard_error": 0.011, "cells": 6}, "reuss_lower_bound_on_youngs_modulus_gpa": 217.434, "neighbours": {"B": {"N": {"number": 2.333, "median_distance_angstrom": 1.45}, "O": {"number": 0.583, "median_distance_angstrom": 1.37}}, "N": {"B": {"number": 0.1, "median_distance_angstrom": 1.45}, "Si": {"number": 2.893, "median_distance_angstrom": 1.738}}, "O": {"B": {"number": 0.1, "median_distance_angstrom": 1.37}, "Si": {"number": 1.986, "median_distance_angstrom": 1.64}}, "Si": {"N": {"number": 3.432, "median_distance_angstrom": 1.738}, "O": {"number": 0.589, "median_distance_angstrom": 1.64}}}, "spectrum": {"note": "Near and below the gap it includes the defect states that so fast a quench leaves.", "photon_energy_ev": [3.6, 4.1, 4.6, 5.1, 5.6, 6.1, 6.6, 7.1, 7.6], "epsilon_2": [0.005, 0.01, 0.051, 0.157, 0.362, 0.71, 1.159, 1.719, 2.265]}, "notes_on_the_results": {"known_limit": "Over the 6 cells of amorphous Si₉₅B₅ oxynitride with 80% N, 2 of the 12 B atoms have only two neighbours. The learned potential's fast quench often leaves such atoms, so boron's coordination here, and the properties that depend on it, needn't be a real glass's.", "remarks": ["HSE06's highest filled and lowest empty levels at Γ, which may be a defect's, lie 4.25, 4.16, 3.83, 3.47 eV apart in the cells. It puts the six levels on each side of the gap 0.92 eV further apart, on average, than r²SCAN does.", "Tauc's line is fitted to the cells' mean r²SCAN spectrum of independent electrons, raised by that much, where α is 30,000 to 200,000 cm⁻¹. α first reaches 10,000 cm⁻¹ at 4.85 eV and 100,000 cm⁻¹ at 6.15 eV.", "The cells' own indices are 1.960, 1.957, 1.930, 1.957, and those cells' mean density is 2.955 g/cm³."]}, "run_times": ["melt and quench on the learned potential PET-MAD-S 1.6 (with VASP's single points, to correct its pressure), 6 runs (99 to 101 atoms): 3,692 to 7,704 s each on 4 vCPUs (Intel Xeon).", "r²SCAN+rVV10 relaxation in VASP, 6 runs (99 to 101 atoms): 167 to 698 s each on 16 vCPUs (AMD EPYC, Intel Xeon).", "r²SCAN response to a field in VASP, 4 runs (99 to 101 atoms): 848 to 952 s each on 16 vCPUs (AMD EPYC).", "r²SCAN+rVV10 force constants in VASP, 4 runs (99 to 101 atoms): 463 to 777 s each on 16 vCPUs (AMD EPYC, Intel Xeon).", "r²SCAN+rVV10 elastic constants in VASP, 6 runs (99 to 101 atoms): 443 to 1,019 s each on 16 vCPUs (AMD EPYC, Intel Xeon).", "HSE06 levels in VASP, 4 runs (99 to 101 atoms): 110 to 166 s each on 16 vCPUs (AMD EPYC).", "r²SCAN optical spectrum in VASP, 4 runs (99 to 101 atoms): 214 to 507 s each on 16 vCPUs (AMD EPYC, Intel Xeon)."]}